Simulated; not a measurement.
{"formula": "CsBaRhO3", "space_group": "C2/m", "property": "effective masses", "method": {"name": "r²SCAN without spin–orbit coupling or phonons, as the bare bands' conductivity masses, averaged over each edge's carriers at 300 K", "program": "The DFT code and BoltzTraP2 26.3.1"}, "notes": ["A carrier's mass is the harmonic mean over directions.", "The distance to the next band is the least at one k-point, among the states within 0.1 eV of the edge.", "The moments are held in their order, which a real crystal may have lost at 300 K. Another order, even of nearly the same energy, can halve or double a heavy mass.", "Values are capped at 50 mₑ. A heavier mass is only rough, and the interpolation's noise can make it far too light.", "The remaining notes are on the crystal's structure and ground state.", "r²SCAN can choose the wrong magnetic order, or give one to a crystal that really has none."], "caution": "Some of these results are doubtful; see the notes after them.", "values": {"electron_mass_mₑ": 7.9, "electron_masses_by_direction_mₑ": {"along b": 3.5, "at 17° from a": 16, "at 17° from the normal to the ab plane": 31}, "electron_density_of_states_mass_mₑ": 8.8, "effective_density_of_conduction_states_at_300_K_per_cm3": 6.6e+20, "distance_to_the_next_conduction_band_of_its_spin_eV": 0.06, "hole_mass_mₑ": 1.7, "hole_masses_by_direction_mₑ": {"along b": 0.58, "at 2° from c": "over 50", "at 2° from the normal to the bc plane": "over 50"}, "hole_density_of_states_mass_mₑ": 7.8, "effective_density_of_valence_states_at_300_K_per_cm3": 5.4e+20, "distance_to_the_next_valence_band_of_its_spin_eV": 0.08}, "structure": {"cell": {"a": 14.11, "b": 4.098, "c": 8.541, "beta": 106.62}, "sites": [["Cs", "4i", 0.1409, 0, 0.0653], ["Ba", "4i", 0.1472, 0, 0.5781], ["Rh", "4i", 0.4928, 0, 0.7206], ["O", "4i", 0.0067, 0, 0.3039], ["O", "4i", 0.3525, 0, 0.6426], ["O", "4i", 0.3682, 0, 0.2161]], "relaxed_in": "r²SCAN", "starting_structure": "a calculated one from the Alexandria database"}, "ground_state": {"method": "r²SCAN", "program": "dft", "energy_above_hull_meV_per_atom": 23, "magnetic_order": "antiferromagnetic"}, "notes_on_the_results": {"notes": ["Holes: 0.58 mₑ along b, 310 at 2° from c and 2100 at 2° from the normal to the bc plane, with a harmonic mean of 1.75. Their density-of-states mass, with all bands and valleys, is 7.77 mₑ. At the edge's own wavevector, the next band of its spin lies 0.11 eV lower. Among the states within 0.1 eV of the edge, that vertical distance falls to about 0.08 eV.", "The gap of these bands, 0.48 eV, is well under HSE06's, 1.93, but HSE06 can overstate the gaps of such compounds, so either may be the nearer.", "The real crystal may be a metal, without these band edges.", "The magnetic cell is twice as large as the crystal's primitive cell. That folds the bands, so the next band can be the same one, brought from another wavevector.", "The remaining notes are on the crystal's structure and ground state.", "Without a U, the gap in r²SCAN of a compound with moments on an open d shell can be several times too narrow.", "The ground state leaves out spin–orbit coupling, which is strong on Rh, and can change or remove the moments, and with them the order and any gap."], "on_the_method": {"known_error": "We have no test on magnets or on bands as narrow as its electrons', whose masses depend strongly on the functional, and whose real carriers often hop as small polarons."}}, "run_times": {"this_property": ["r²SCAN single point with band energies, 6 runs (24 atoms, 96 k-points, spin-polarised): from 27 s (bands at 2 k-points) to 2.6 min (bands at 298 k-points) on 16 vCPUs, summing to 7.7 min.", "BoltzTraP2, band interpolation and Boltzmann transport (24 atoms, 12 bands, 581 irreducible k-points): 8 s on 4 vCPUs (AMD EPYC).", "Together these used 2.1 vCPU-hours."]}}